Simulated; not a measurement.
{"formula": "K3Ce3HfS8", "space_group": "R-3m", "property": "refractive index and optical absorption", "method": {"name": "r²SCAN+rVV10 by independent particles, moved to HSE06's gap, without excitons, local fields, phonons or spin–orbit coupling", "program": "dft", "known_error": "We have no test on magnets, and in our tests on 54 other crystals with direct gaps over 1.2 eV, it missed the refractive index measured below the gap by 3% on average."}, "notes": ["Spin–orbit coupling, which is left out, splits a partly filled f shell, and may change the gap and this spectrum markedly.", "The onsets share the error of HSE06's gap. We have no test on such magnets, and in our tests on 44 magnetic insulators of 3d metals HSE06 missed the measured gap by 0.7 eV on average.", "The remaining notes are on the crystal's structure and ground state.", "r²SCAN leaves the 4f electron of trivalent Ce at the Fermi level, which can make an insulator a metal. A partly filled 4f shell has several states in r²SCAN, and a calculation can end in one that is up to 0.1 eV per atom above the lowest.", "Beside the open 4f shell of trivalent Ce, Eu or Yb, the gap in r²SCAN+rVV10 usually opens at the 4f levels, and was 4 to 8 times too narrow in our tests on five oxides.", "r²SCAN+rVV10 can choose the wrong magnetic order, or give one to a crystal that really has none."], "caution": "Some of these results are doubtful; see the notes after them.", "values": {"refractive_index_at_long_wavelengths": 2.04, "electronic_permittivity": 4.14, "refractive_index_at_589_nm": 2.1, "refractive_index_at_589_nm_by_polarisation": {"across c": 2.16, "along c": 1.98}, "birefringence_at_long_wavelengths": 0.146, "birefringence_at_589_nm": 0.175, "abbe_number": null, "onset_of_direct_absorption_at_1_per_μm_eV": 2.82, "onset_above_band_gap_eV": 0.13, "onset_of_direct_absorption_at_10_per_μm_eV": 5.21, "direct_absorption_at_589_nm_per_μm": 0, "efficiency_of_an_ideal_solar_cell_0.5_μm_thick_by_direct_absorption_percent": 6.1}, "structure": {"cell": {"a": 8.198, "c": 22.058}, "sites": [["K", "9d", 0.5, 0, 0.5], ["Ce", "9e", 0.5, 0, 0], ["Hf", "3a", 0, 0, 0], ["S", "6c", 0, 0, 0.2629], ["S", "18h", 0.1515, 0.8485, 0.0652]], "relaxed_in": "r²SCAN+rVV10", "starting_structure": "a calculated one from the Alexandria database"}, "ground_state": {"method": "r²SCAN+rVV10", "program": "dft", "energy_above_hull_meV_per_atom": 23, "magnetic_order": "ferrimagnetic", "kind_of_order_is_decided_in_this_method": false}, "notes_on_the_results": {"notes": ["Every transition is moved up by 2.14 eV, which makes the least direct gap 2.69 eV, as in HSE06. That is also its band gap.", "The transition across r²SCAN+rVV10's least direct gap, at Γ, is weak: its Kane energy 2|p|²/m is 0.02 eV, as a mean over polarisations (0.03 across c and 0.00 along c). The first transition at that point whose mean Kane energy is 1 eV or more lies 2.39 eV higher.", "Some polarisation reaches 1 per μm at 2.73 eV, and at 3.47 eV all of them do, a spread of 0.74 eV. By axis, it is first reached at 2.78 eV across c and 3.47 eV along c. In between, the strongest absorption falls back to 2.0 per μm, at 3.01 eV.", "Up to 10 eV, the mean ε₂, smoothed by 0.1 eV, has peaks of 0.30 at 3.2 eV, 6.6 at 6.0 eV, 4.3 at 7.8 eV and 7.1 at 8.9 eV.", "The mean index rises by 0.0586 from 656 to 486 nm, for an Abbe number of 18.8, which doesn't count, since the crystal absorbs at or near those wavelengths.", "Sunlight (AM1.5G) offers 4.1 mA/cm² above the band gap of 2.69 eV, of which a film 500 nm thick on a mirror, with no reflection at its front, absorbs 2.8. With only the radiative loss of a perfect absorber with that gap, a film's efficiency would be 6.1%. That is as uncertain as the absorption near the edge.", "The shift exceeds the gap that it corrects, so the strength of the absorption near the edge is uncertain. Where that absorption is strong, the index is uncertain too, even at long wavelengths. In a magnet one shift for all transitions is crude, and those within an ion's own shell, which colour many such crystals, are missing. r²SCAN+rVV10 misplaces the f levels of Ce, so the transitions from or to them are unreliable.", "The order of its spins splits polarisations that the given structure makes alike, so the spread of the onsets is unsure, and the birefringence may owe something to that order.", "The remaining notes are on the crystal's structure and ground state.", "The magnetic order is undecided, since the states that were compared may fill their orbitals differently."]}, "run_times": {"this_property": ["HSE06 single point with band energies (15 atoms, 16 k-points, bands at 3 k-points, spin-polarised): 9.2 min on 16 vCPUs (Intel Xeon).", "r²SCAN+rVV10 single point with independent-particle optics, 2 runs (15 atoms, 98 k-points, spin-polarised): 11 min (1 k-point for the optics, 65 empty bands) and 15 min (117 empty bands, k·p interpolation between the k-points) on 16 vCPUs (Intel Xeon).", "Together these used 9.5 vCPU-hours."]}}